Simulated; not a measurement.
{"formula": "Ru2SeS3", "space_group": "P2_1", "property": "dielectric response", "method": {"name": "r²SCAN perturbation theory, at 0 K", "program": "dft", "known_error": "In our tests against measurements, in r²SCAN, electronic permittivities over 5, in transition metals' compounds, were typically 16% too high (12 crystals), and static ones under 20 in those compounds were 13% off (10, mostly measured at room temperature)."}, "notes": ["In our tests on crystals that have gaps under 1.5 eV and no Pb or Bi, the electronic permittivity was up to 40% off.", "The indices and the reflectance, at normal incidence, hold well below the gap and above the vibrations, and the polarisability is by Clausius and Mossotti's relation. A single permittivity is a mean over directions, and the single index and the reflectance follow from the mean electronic permittivity. The principal indices are listed lowest first, and the birefringence is their spread.", "Tensors have x along a and y in the plane of a and b, and a Born tensor is that of the atom at its site's listed position, with a row for each direction of the field. An element's sites are numbered in the structure's order.", "The listed frequencies are harmonic, at Γ and transverse, with each degenerate set given once. Stability away from Γ wasn't calculated.", "The static permittivity is for a cell that keeps its shape, so it leaves out any part from a piezoelectric strain."], "caution": "Some of these results are doubtful; see the notes after them.", "structure": {"cell": {"a": 5.72, "b": 5.721, "c": 5.724, "beta": 90.69}, "sites": [["Ru", "2a", -0.0001, 0, 0.2594], ["Ru", "2a", 0.4925, 0.5082, 0.2515], ["Se", "2a", 0.1172, 0.8889, 0.8667], ["S", "2a", 0.1155, 0.6205, 0.3681], ["S", "2a", 0.3869, 0.1188, 0.3642], ["S", "2a", 0.3878, 0.3928, 0.8591]], "relaxed_in": "r²SCAN", "starting_structure": "a calculated one from the Materials Project"}, "values": {"static_permittivity": 18.5, "electronic_permittivity": 15.0, "ionic_permittivity": 3.49, "refractive_index": 3.87, "principal_refractive_indices": [3.849, 3.868, 3.898], "birefringence": 0.048, "reflectance_below_the_gap": 0.347, "electronic_polarisability_Å3_per_formula_unit": 18.4, "static_permittivity_tensor": [[18.5, 0, 0], [0, 18.4, 0], [0, 0, 18.5]], "electronic_permittivity_tensor": [[15.0, 0, -0.2], [0, 15.0, 0], [-0.2, 0, 15.0]], "born_charges_e": [{"site": "Ru1", "mean": -4.04, "tensor": [[-4.01, -0.61, 0.12], [-0.21, -4.04, 0.47], [0.49, 0.1, -4.08]]}, {"site": "Ru2", "mean": -3.8, "tensor": [[-3.84, 0.45, -0.24], [0.14, -3.8, 0.6], [-0.58, 0.27, -3.75]]}, {"site": "Se", "mean": 2.24, "tensor": [[2.23, -0.24, 0.18], [-0.16, 2.29, -0.22], [0.31, -0.2, 2.21]]}, {"site": "S1", "mean": 1.9, "tensor": [[1.89, 0.27, 0.18], [0.16, 1.87, 0.28], [0.28, 0.06, 1.96]]}, {"site": "S2", "mean": 1.88, "tensor": [[1.91, -0.27, -0.18], [-0.2, 1.81, 0.28], [-0.19, 0.18, 1.93]]}, {"site": "S3", "mean": 1.81, "tensor": [[1.83, 0.32, -0.06], [0.09, 1.87, -0.31], [-0.31, -0.19, 1.74]]}], "infrared_active_frequencies_cm-1": [161, 164, 165, 171, 183, 187, 212, 222, 228, 238, 245, 263, 263, 269, 277, 313, 325, 328, 328, 334, 337, 344, 346, 351, 354, 354, 368, 371, 378, 381, 400, 400, 403], "permittivity_that_each_adds": [0.04, 0.03, 0.0, 0.02, 0.0, 0.01, 0.07, 0.05, 0.08, 0.08, 0.3, 0.06, 0.05, 0.04, 0.04, 0.06, 0.22, 0.38, 0.01, 0.33, 0.0, 0.04, 0.05, 0.47, 0.09, 0.05, 0.04, 0.22, 0.3, 0.15, 0.05, 0.0, 0.14], "other_optical_frequencies_cm-1": [], "highest_polar_longitudinal_frequency_cm-1": 413}, "ground_state": {"method": "r²SCAN", "program": "dft", "energy_above_hull_meV_per_atom": 25, "magnetic_order": "none"}, "notes_on_the_results": {"notes": ["The k-mesh may be coarse for the vibrations. It wasn't refined further, since a small error in their forces would change the static permittivity by under 4%.", "The least direct gap is only 1.05 eV in r²SCAN, whose gaps are usually too narrow, so the electronic permittivity and the figures that grow with it may be too large. In our tests r²SCAN's ε∞ was 7% above measurement in GaAs, but 29% in Cu₂O, whose band edge has d states.", "Of the 3.49 that the ions add to the mean permittivity, 0.47 comes from the vibration at 351 cm⁻¹ (kinetic energy 74% S and 25% Ru), 0.38 from that at 328 cm⁻¹ (76% S and 21% Ru) and 0.33 from that at 334 cm⁻¹ (80% S and 19% Ru). The lowest vibration that adds 0.1 or more is at 245 cm⁻¹ (55% Se and 43% Ru), and adds 0.30. The polar vibrations' mean frequency, weighted by what each adds and taken over inverse squares, is 311 cm⁻¹. That leaves out those under 187 cm⁻¹, which together add only 0.09.", "The lowest optical vibration's kinetic energy is 82% Ru and 10% Se, and the highest one's 91% S.", "The remaining notes are on the crystal's structure and ground state.", "At its size, the gap in r²SCAN is typically 20 to 40% too narrow, by our tests, and can be under half the real one."]}, "run_times": {"this_property": ["r²SCAN DFPT Γ-point phonons, permittivity and Born charges with their ground state (12 atoms, 128 k-points, further k-points of its own for the field's response): 79 s on 16 vCPUs (AMD EPYC)."]}}